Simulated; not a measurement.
{"formula": "Cs3Pr2PmS6", "space_group": "C2/m", "property": "point defect", "of": {"defect": "Pm on Pr's site"}, "method": {"name": "HSE06 supercell at one k-point, with the atoms held where r²SCAN+rVV10 left them after a search in PBEsol, and corrected for its size, with the 4f electrons of Pm held in the core, as many as Pm³⁺ has", "program": "VASP 6.6.1, with our DFT code for the band gap and the permittivities, and pydefect 0.10.1 for the correction", "known_error": "This sort of defect wasn't checked systematically, but donors' levels deeper than 0.1 eV were 0.3 eV from measured ones on average, and anion vacancies' 0.5 eV; any level at which the 4f shell of Pm gains or loses an electron is missing, and so is any charge that needs one; it binds localised holes less deeply than our study in r²SCAN, by up to 2 eV in the widest gaps."}, "notes": ["Charges from +2 to −2 were calculated, in a supercell of 48 atoms whose images lie 11.9 Å apart. There, at one mean-value k-point, away from Γ, VASP relaxed 15 defect structures with PBEsol, and then, with r²SCAN+rVV10, the best at each charge that the defect held. A relaxation stops, often at its first step in the second functional, once it is predicted to gain under 4 meV more in the first or 8 meV in the second, and that gain is counted. One that runs out of steps may have up to 50 meV left. The size correction (after Kumagai and Oba) uses a static permittivity of 8.7 to 14.4 by axis.", "VASP then ran HSE06 on three of the defect's structures and on the perfect cell, with the atoms held. Those are the states that were stable in r²SCAN or might become so, and the hybrid hasn't tested any other charge. The valence-band top is the perfect cell's highest level, moved by r²SCAN's step from its k-point to the true top, and the gap of 3.0 eV is HSE06's by our DFT code. The 4f electrons of Pr and Pm are held in the core, so any band edge, level or trapping that they would bring is left out.", "An electron that might trap itself beside it wasn't sought. This Pm has no valence electron left to give once the defect's charge is 0, so at +2 the further holes are on the host's atoms. Only the nearest neighbours are listed, so longer bonds may be left out.", "The remaining notes are on the crystal's structure and ground state.", "Pr and Pm are calculated as trivalent, with their 4f electrons held in the core, so those moments and levels are left out. Their PAW files are pslibrary's, regenerated with an added f projector that was set by agreement with VASP.", "The gap in r²SCAN+rVV10 is usually too narrow, but the 4f levels that are left out, above all Pr's and Tb's, can really lie inside a wide gap, and make the real one narrower still."], "caution": "Some of these results are doubtful; see the notes after them.", "values": {"host_band_gap_eV": 3.0, "stable_charges": [2, 0], "transition_levels": [{"charges": "+2/0", "above_valence_band_eV": 0.25, "below_conduction_band_eV": 2.75}]}, "structure": {"cell": {"a": 7.309, "b": 12.66, "c": 8.42, "beta": 106.81}, "sites": [["Cs", "2a", 0, 0, 0], ["Cs", "4g", 0, 0.3327, 0], ["Pr", "4h", 0, 0.1667, 0.5], ["Pm", "2d", 0, 0.5, 0.5], ["S", "4i", 0.2336, 0, 0.6893], ["S", "8j", 0.2278, 0.3352, 0.6891]], "relaxed_in": "r²SCAN+rVV10", "starting_structure": "a calculated one from the Alexandria database"}, "ground_state": {"method": "r²SCAN+rVV10", "program": "our DFT code", "energy_above_hull_meV_per_atom": 3, "magnetic_order_without_4f_moments": "none"}, "notes_on_the_results": {"notes": ["As the Fermi level rises through the gap, the defect's charge goes from +2 to 0. (+2/0) lies 0.25 eV above the valence-band top and 2.75 eV below the conduction-band bottom. It takes more than one electron at once (negative U), and there the charge +1 lies 0.42 eV higher. No negative state was found to be stable in the gap.", "Counting from the valence-band top, the study from r²SCAN+rVV10's energies, in the same gap, has (+2/+1) at 0.00 eV; (+1/0) at 0.12 eV. That study's energy at a charge of +1 isn't plain r²SCAN's, whose self-interaction tends to spread a carrier. The trapped hole's energy is taken from its orbital, as calculated in the same structure without that carrier.", "At a charge of 0, it has 6 S at 2.85 Å, where Pr had 6 S at 2.89 Å. At a charge of +2, it has 6 S at 2.68 to 2.85 Å, where Pr had 6 S at 2.89 Å, and lies 0.5 Å off the site, and 2 S atoms have moved 0.9 Å off their sites, and two S have formed a bond of 2.14 Å.", "That near the valence-band top, and at so high a charge, (+2/0) may not lie in the gap at all, given the error of the correction for the cell's size.", "HSE06 often makes so wide a gap too narrow, by a few tenths of an eV or, in the widest, by over 2 eV, so levels may lie further from one edge or both than is given, and one just inside the true gap may be missed."]}, "run_times": {"this_property": ["Our DFT code, r²SCAN single point, 2 runs (12 atoms): 15 s (30 k-points) and 28 s (100 k-points) on 4 vCPUs (Intel Xeon).", "Our DFT code, r²SCAN single point with band energies, 2 runs (12 atoms, 30 k-points): 12 s (bands at 77 k-points) and 14 s (bands at 51 k-points) on 16 vCPUs (Intel Xeon).", "Our DFT code, r²SCAN single point with band energies, 2 runs (12 atoms): 18 s (48 k-points, bands at 4 k-points) and 29 s (30 k-points, bands at 36 k-points) on 4 vCPUs (Intel Xeon).", "Our DFT code, HSE06 single point with band energies (12 atoms, 30 k-points, bands at 5 k-points): 2.4 min on 16 vCPUs (AMD EPYC).", "Our DFT code, r²SCAN DFPT Γ-point phonons, permittivity and Born charges with their ground state (12 atoms, 45 k-points, 288-point k-mesh for the field's response in a reduced basis, 336-point k-mesh for the sum of the electric susceptibility): 4.1 min on 16 vCPUs (AMD EPYC).", "pydefect, finite-size charge corrections, 19 runs: 1 to 3 s each on 4 vCPUs (AMD EPYC), summing to 30 s.", "Its runs, timed or not, include those on the perfect crystal, and the semilocal search for the defect's structures."]}}